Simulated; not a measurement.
{"formula": "C12H12Cl2GaN", "space_group": "P2_1", "property": "effective masses", "method": {"name": "r²SCAN+rVV10 without spin–orbit coupling or phonons, as the bare bands' conductivity masses, averaged over each edge's carriers at 300 K", "program": "The DFT code and BoltzTraP2 26.3.1"}, "notes": ["A carrier's mass is the harmonic mean over directions.", "The distance to the next band is the least at one k-point, among the states within 0.1 eV of the edge.", "A density-of-states mass gives the effective density of states at 300 K, and can lie under the conductivity mass where a band isn't parabolic.", "Values are capped at 50 mₑ. A heavier mass is only rough, and the interpolation's noise can make it far too light.", "Coordinates of k are in the reciprocal axes of the conventional cell.", "The remaining notes are on the crystal's structure and ground state.", "In a crystal of molecules, the gap in r²SCAN+rVV10 was typically 35 to 45% narrower than by G₀W₀ in our tests."], "structure": {"cell": {"a": 6.279, "b": 10.687, "c": 9.519, "beta": 105.9}, "sites": [["N", "2a", 0.1139, -0.0012, 0.2641], ["H", "2a", 0.0882, 0.4963, 0.5919], ["H", "2a", 0.133, 0.8006, 0.2484], ["H", "2a", 0.1494, 0.4171, 0.2305], ["H", "2a", 0.1555, 0.3863, 0.9755], ["H", "2a", 0.1196, 0.0609, 0.7083], ["H", "2a", 0.1959, 0.5831, 0.7549], ["H", "2a", 0.2013, 0.416, 0.7587], ["H", "2a", 0.2414, 0.8633, 0.4271], ["H", "2a", 0.3933, 0.8802, 0.2962], ["H", "2a", 0.3302, 0.8395, 1.0102], ["H", "2a", 0.3671, 0.8279, 0.7601], ["H", "2a", 0.4327, 0.2098, 0.7917], ["Ga", "2a", 0.3132, 0.1449, 0.3715], ["C", "2a", 0.0361, 0.4702, 0.1453], ["C", "2a", 0.0409, 0.4533, -0.0005], ["C", "2a", 0.1079, 0.4985, 0.709], ["C", "2a", 0.1013, 0.0201, 0.1098], ["C", "2a", 0.1135, 0.05, 0.8205], ["C", "2a", 0.2278, 0.8774, 0.3118], ["C", "2a", 0.2501, 0.1087, 0.0786], ["C", "2a", 0.2605, 0.1206, 0.9311], ["C", "2a", 0.384, 0.1846, 0.191], ["C", "2a", 0.4185, 0.204, 0.9026], ["C", "2a", 0.4501, 0.7755, 0.9872], ["C", "2a", 0.4703, 0.7678, 0.8432], ["Cl", "2a", 0.0947, 0.2612, 0.4594], ["Cl", "2a", 0.4439, 0.5666, 0.4404]], "relaxed_in": "r²SCAN+rVV10", "starting_structure": "a measured one from the Crystallography Open Database"}, "values": {"electron_mass_mₑ": 3.9, "electron_masses_by_direction_mₑ": {"along b": 1.6, "at 6° from the normal to the bc plane": 10, "at 6° from c": 33}, "electron_density_of_states_mass_mₑ": 6.3, "effective_density_of_conduction_states_at_300_K_per_cm3": 4e+20, "conduction_bottom_at": "zone-boundary point k = (0, 0, 0.5)", "distance_to_the_next_conduction_band_eV": 0.0, "hole_mass_mₑ": 40, "hole_masses_by_direction_mₑ": {"at 12° from [101]": 21, "at 12° from [10−1]": "over 50", "along b": "over 50"}, "hole_density_of_states_mass_mₑ": 19, "effective_density_of_valence_states_at_300_K_per_cm3": 2.1e+21, "valence_top_at": "near k = (0.09, 0.04, −0.16)", "distance_to_the_next_valence_band_eV": 0.0}, "ground_state": {"method": "r²SCAN+rVV10", "program": "dft", "energy_above_hull_meV_per_atom": 158, "magnetic_order": "none"}, "notes_on_the_results": {"notes": ["Holes, whose edge lies at a point near k = (0.09, 0.04, −0.16): 21.2 mₑ at 12° from [101], 51 at 12° from [10−1] and 120 along b, with a harmonic mean of 39.8. Their density-of-states mass, with all bands and valleys, is 19.2 mₑ. At the edge's own wavevector, the next band lies 0.02 eV lower. Among the states within 0.1 eV of the edge, that vertical distance falls to zero.", "The remaining notes are on the crystal's structure and ground state.", "Its volume ends 6% smaller than in the measured structure from which it began. The calculation leaves out thermal and zero-point expansion."], "on_the_method": {"known_error": "We have no test on crystals of molecules or on bands as narrow as its electrons' and holes', whose masses depend strongly on the functional, and whose real carriers often hop as small polarons."}}, "run_times": {"this_property": ["r²SCAN+rVV10 single point with band energies, 6 runs (56 atoms, 20 k-points): from 18 s (bands at 2 k-points) to 2.8 min (bands at 320 k-points) on 16 vCPUs, summing to 8.1 min.", "BoltzTraP2, band interpolation and Boltzmann transport (56 atoms, 4 bands, 514 irreducible k-points): 3 s on 4 vCPUs (AMD EPYC).", "Together these used 2.2 vCPU-hours."]}}